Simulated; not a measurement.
{"material": "amorphous Hf₅₂Al₂₄Zr₂₄ oxide", "family": "amorphous high-κ oxides", "design": {"base": "Hf", "second": "Zr", "second_percent": 24, "third": "Al", "third_percent": 24, "fourth": null, "fourth_percent": 0, "nitrogen": 0}, "nominal_atomic_percent": {"Al": 8.33, "Hf": 18.06, "O": 65.28, "Zr": 8.33}, "method": "One cell of this glass, which learned potentials quenched from the melt and DFT then relaxed. One cell's values scatter about the glass's. Springs kept the hot anions from pairing. So fast a quench leaves more disorder than a real glass has, and the composition may really crystallise or unmix. VASP then calculated the cells in r²SCAN+rVV10 at one k-point, without spin. A cell counts as relaxed if no force is over 0.15 eV/Å. A learned potential proposes how the ions follow a strain or a field, and directions in which it slides are pinned. That can leave one cell's modulus a fifth too high. The moduli are Voigt's averages, an upper bound. Neighbours are counted within 1.32 times the cation's usual distance to its three nearest anions, and their means are over the cations. The mean bond length averages each kind of bond's median. The formation energy is from the elements' crystals and molecules, whose runs had their own cutoff and k-meshes, with no correction. The electrons' responses are plain r²SCAN's. The spectrum is of independent electrons on a finer mesh, with the empty bands raised by HSE06's shift. Tauc's line is fitted where α is 30,000 to 200,000 per cm, and no gap is given where it ends well below the cells' lowest transitions. The index is at 633 nm, from ε∞ in a finite field, with that spectrum's dispersion.", "check_against_measurements": {"summary": "Against measurements on dense films and bulk glasses of oxides and oxynitrides, this method's mean error, and its root-mean-square error in a change, were: density 1% low and 5% (45 cases); Young's modulus 18% low and 21% (29 cases); index 1% high and 3% (34 cases); dielectric constant κ 3% low and 37% (76 cases); Tauc gap 13% low and 23% (31 cases, and 1 with no value). Over amorphous materials of all sorts, they were 1% high and 2% for 50 bond lengths, and 1% high and 13% for 53 coordination numbers. No formation energy or thermal conductivity was compared.", "properties": {"density": {"bar": "met", "least_change_taken_as_resolved": "12%"}, "Young's modulus": {"bar": "missed, with an error in a change of 21% (23% among films), against a bar of 11% and 64% for predicting no change", "least_change_taken_as_resolved": "26%"}, "refractive index": {"bar": "missed, with an error in a change of 4.1% among films, against a bar of 3.5% and 19% for predicting no change", "least_change_taken_as_resolved": "7%"}, "dielectric constant κ": {"bar": "missed, with an error in a change of 37% (45% among films), against a bar of 15% and 90% for predicting no change", "least_change_taken_as_resolved": "57%"}, "Tauc gap": {"bar": "missed, with an error in a change of 23%, against a bar of 9% and 39% for predicting no change", "least_change_taken_as_resolved": "26%"}, "mean bond length": {"bar": "missed, with an error in a change of 2.7% among films, against a bar of 2% and 22% for predicting no change", "least_change_taken_as_resolved": "4%"}, "mean coordination number": {"bar": "missed, with an error in a change of 13% (15% among films), against a bar of 10% and 69% for predicting no change", "least_change_taken_as_resolved": "17%"}}}, "atoms_in_the_cell": {"Al": 8, "Hf": 18, "O": 64, "Zr": 8}, "density_g_per_cm3": 7.201, "youngs_modulus_gpa": 126.633, "mean_coordination": 5.882, "mean_bond_length_angstrom": 2.05, "formation_energy_ev_per_atom": -3.574, "static_dielectric_constant": 17.267, "refractive_index": 2.028, "tauc_gap_ev": 5.285, "bulk_modulus_gpa": 111.698, "shear_modulus_gpa": 48.295, "electronic_dielectric_constant": 3.996, "hse06_gap_between_levels_at_gamma_ev": 5.134, "failures": [], "structure_from_the_learned_potential": {"cubic_cell_side_angstrom": 10.616, "positions_angstrom": {"Al": [[8.304, 4.41, 5.634], [9.405, 2.784, 3.226], [2.234, 8.575, 8.593], [6.185, 1.582, 10.432], [4.646, 9.303, 10.437], [7.298, 9.527, 9.44], [5.21, 3.48, 1.821], [0.37, 7.759, 6.693]], "Hf": [[0.781, 4.413, 6.632], [0.983, 6.04, 9.617], [6.183, 2.372, 5.203], [2.259, 8.407, 1.378], [8.42, 4.569, 0.687], [0.888, 0.543, 7.08], [5.87, 6.661, 0.77], [8.206, 9.91, 5.734], [2.898, 1.453, 1.014], [0.68, 2.915, 9.708], [7.495, 0.004, 2.654], [3.532, 2.676, 7.0], [2.864, 8.343, 5.137], [7.445, 7.346, 3.585], [4.84, 10.359, 7.514], [0.288, 5.86, 3.571], [2.285, 2.642, 3.948], [5.301, 5.342, 4.447]], "O": [[9.672, 4.396, 2.441], [0.84, 9.248, 7.761], [0.262, 1.959, 3.874], [4.078, 7.797, 0.843], [1.472, 4.511, 0.292], [8.123, 5.427, 7.219], [5.577, 0.108, 9.613], [3.284, 10.155, 0.639], [0.88, 1.68, 0.825], [7.609, 3.043, 6.764], [5.476, 3.549, 3.601], [6.96, 3.635, 1.476], [9.343, 8.314, 6.446], [0.928, 6.888, 1.831], [9.053, 1.398, 2.089], [8.594, 9.537, 1.073], [9.438, 7.376, 3.172], [6.618, 8.906, 2.764], [3.917, 2.238, 5.081], [6.327, 0.926, 1.448], [5.686, 6.47, 2.849], [4.645, 5.022, 0.978], [2.341, 8.867, 3.289], [0.081, 1.026, 9.017], [2.904, 0.763, 7.566], [4.237, 9.521, 5.871], [8.094, 3.021, 4.395], [5.366, 1.623, 7.018], [9.355, 0.657, 6.772], [0.984, 7.182, 5.084], [1.28, 10.085, 5.362], [7.829, 6.619, 1.463], [2.332, 0.85, 2.934], [0.433, 9.636, 1.506], [9.325, 2.977, 10.321], [6.857, 9.629, 7.585], [2.642, 2.313, 9.749], [3.134, 6.168, 9.321], [1.641, 4.28, 8.531], [5.453, 4.243, 6.185], [3.86, 9.067, 8.838], [9.8, 6.081, 10.494], [4.743, 2.523, 0.324], [9.211, 10.07, 4.006], [6.199, 8.437, 10.371], [2.498, 7.591, 7.124], [8.429, 8.173, 9.101], [1.695, 4.545, 3.952], [1.387, 8.017, 10.053], [6.905, 5.384, 9.973], [0.313, 6.261, 7.683], [2.814, 4.6, 6.368], [6.923, 2.686, 9.219], [7.261, 5.593, 4.718], [3.352, 3.052, 2.231], [10.128, 3.3, 7.833], [6.847, 0.54, 4.651], [4.058, 6.714, 5.247], [9.964, 4.88, 5.244], [1.507, 2.443, 6.216], [4.442, 4.079, 8.421], [8.188, 0.471, 9.703], [5.777, 6.507, 7.727], [7.133, 8.18, 5.411]], "Zr": [[9.6, 7.728, 1.14], [3.424, 4.241, 10.205], [6.529, 4.424, 8.148], [0.625, 10.502, 3.507], [8.675, 1.966, 8.269], [7.705, 7.399, 7.434], [9.824, 0.515, 0.442], [3.866, 6.029, 7.371]]}}, "structure_relaxed_by_dft": {"cubic_cell_side_angstrom": 10.612, "positions_angstrom": {"Al": [[8.294, 4.413, 5.627], [9.401, 2.776, 3.234], [2.233, 8.587, 8.591], [6.183, 1.578, 10.43], [4.645, 9.29, 10.434], [7.298, 9.528, 9.432], [5.215, 3.469, 1.81], [0.391, 7.768, 6.69]], "Hf": [[0.781, 4.421, 6.624], [0.982, 6.044, 9.601], [6.178, 2.365, 5.204], [2.256, 8.409, 1.372], [8.431, 4.57, 0.695], [0.885, 0.551, 7.082], [5.869, 6.66, 0.775], [8.213, 9.913, 5.738], [2.898, 1.451, 1.016], [0.675, 2.922, 9.698], [7.485, 10.594, 2.659], [3.529, 2.681, 7.01], [2.876, 8.351, 5.133], [7.428, 7.316, 3.595], [4.836, 10.363, 7.522], [0.293, 5.862, 3.561], [2.282, 2.631, 3.951], [5.257, 5.311, 4.432]], "O": [[9.673, 4.384, 2.442], [0.836, 9.263, 7.774], [0.257, 1.948, 3.881], [4.077, 7.789, 0.843], [1.459, 4.512, 0.283], [8.125, 5.428, 7.207], [5.579, 0.101, 9.608], [3.273, 10.147, 0.618], [0.884, 1.682, 0.816], [7.607, 3.05, 6.762], [5.478, 3.518, 3.586], [6.959, 3.631, 1.456], [9.36, 8.332, 6.447], [0.93, 6.888, 1.832], [9.042, 1.399, 2.097], [8.586, 9.536, 1.08], [9.424, 7.347, 3.176], [6.598, 8.881, 2.773], [3.915, 2.252, 5.085], [6.33, 0.923, 1.449], [5.67, 6.452, 2.85], [4.655, 5.012, 0.969], [2.334, 8.862, 3.287], [0.077, 1.032, 9.005], [2.909, 0.759, 7.575], [4.252, 9.521, 5.872], [8.089, 3.024, 4.395], [5.363, 1.633, 7.018], [9.357, 0.665, 6.759], [0.985, 7.173, 5.072], [1.291, 10.072, 5.37], [7.824, 6.606, 1.475], [2.328, 0.85, 2.924], [0.434, 9.63, 1.507], [9.314, 2.966, 10.317], [6.87, 9.647, 7.574], [2.638, 2.324, 9.737], [3.121, 6.169, 9.315], [1.64, 4.286, 8.521], [5.446, 4.246, 6.18], [3.871, 9.048, 8.829], [9.801, 6.076, 10.505], [4.733, 2.508, 0.32], [9.207, 10.053, 3.993], [6.204, 8.433, 10.37], [2.474, 7.611, 7.11], [8.428, 8.173, 9.097], [1.7, 4.538, 3.962], [1.383, 8.017, 10.046], [6.915, 5.387, 9.966], [0.308, 6.266, 7.671], [2.818, 4.604, 6.372], [6.909, 2.675, 9.209], [7.226, 5.571, 4.714], [3.347, 3.059, 2.224], [10.131, 3.301, 7.825], [6.853, 0.538, 4.651], [4.055, 6.716, 5.254], [9.956, 4.878, 5.234], [1.512, 2.445, 6.216], [4.444, 4.088, 8.417], [8.187, 0.47, 9.699], [5.779, 6.513, 7.735], [7.149, 8.167, 5.421]], "Zr": [[9.595, 7.728, 1.143], [3.415, 4.239, 10.203], [6.532, 4.427, 8.151], [0.62, 10.476, 3.508], [8.671, 1.966, 8.265], [7.709, 7.399, 7.42], [9.812, 0.533, 0.444], [3.871, 6.04, 7.364]]}}, "run_times": ["melt and quench on the learned potential PET-MAD-S 1.6 (with VASP's single points, to correct its pressure), 6 runs (98 to 103 atoms): 6,164 to 8,013 s each on 4 vCPUs (AMD EPYC).", "r²SCAN+rVV10 relaxation in VASP, 6 runs (98 to 103 atoms): 296 to 841 s each on 16 vCPUs (AMD EPYC, Intel Xeon).", "r²SCAN response to a field in VASP, 4 runs (98 to 101 atoms): 736 to 2,534 s each on 16 vCPUs (AMD EPYC, Intel Xeon).", "r²SCAN+rVV10 force constants in VASP, 4 runs (98 to 101 atoms): 686 to 895 s each on 16 vCPUs (AMD EPYC).", "r²SCAN+rVV10 elastic constants in VASP, 6 runs (98 to 103 atoms): 698 to 1,223 s each on 16 vCPUs (AMD EPYC, Intel Xeon).", "HSE06 levels in VASP, 4 runs (98 to 101 atoms): 194 to 295 s each on 16 vCPUs (AMD EPYC, Intel Xeon).", "r²SCAN optical spectrum in VASP, 4 runs (98 to 101 atoms): 548 to 759 s each on 16 vCPUs (AMD EPYC)."]}